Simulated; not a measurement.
{"formula": "Tl2PbMo2O8", "space_group": "R-3m", "property": "point defect", "of": {"defect": "Pb vacancy"}, "method": {"name": "r²SCAN supercell at one k-point, searched from several starting structures in PBEsol, corrected for its size, and set against HSE06's band edges", "program": "VASP 6.6.1, with our DFT code for the band edges and the permittivity, and pydefect 0.10.1 for the correction"}, "notes": ["The band edges are HSE06's, by our DFT code, 4.3 eV apart. Aligned by the mean electrostatic potential, HSE06's valence-band top lies 0.39 eV below r²SCAN's, and its conduction-band bottom 0.35 eV above r²SCAN's, whose gap is 3.59 eV with the supercell's settings. These values leave out spin–orbit coupling, which narrows the ground state's gap by 0.41 eV. Unless it is said below, a deep level stays put while those edges move, so its depth changes by that edge's shift.", "The remaining notes are on the crystal's structure and ground state.", "In a wide-gap oxide of Ti, V, Nb, Ta, Mo or W, the gap in r²SCAN is typically 0 to 15% below the measured edge of absorption, by our tests.", "With spin–orbit coupling a gap in r²SCAN is usually too narrow, so it needn't be nearer the real one than the gap without."], "caution": "Some of these results are doubtful; see the notes after them.", "values": {"stable_charges": null, "transition_levels": null, "formation_energy_with_fermi_level_at_valence_band_top_eV": null, "formation_energy_with_fermi_level_in_mid_gap_eV": null}, "structure": {"cell": {"a": 6.05, "c": 21.601}, "sites": [["Tl", "6c", 0, 0, 0.1922], ["Pb", "3a", 0, 0, 0], ["Mo", "6c", 0, 0, 0.3948], ["O", "6c", 0, 0, 0.314], ["O", "18h", 0.1612, 0.8388, 0.5794]], "relaxed_in": "r²SCAN", "starting_structure": "a calculated one from the Materials Cloud three-dimensional crystals database, as copied in the data set Massive Atomic Diversity"}, "ground_state": {"method": "r²SCAN", "program": "our DFT code", "energy_above_hull_meV_per_atom": 25, "magnetic_order": "none"}, "notes_on_the_results": {"notes": ["By its imaginary polar vibration the perfect crystal would distort at 0 K, and these numbers are for the undistorted form.", "Charges from +2 to −2 were calculated, in a supercell of 52 atoms whose images lie 10.0 Å apart. There, at one mean-value k-point, away from Γ, VASP relaxed eight defect structures with PBEsol, and then, with r²SCAN, the best at each charge that the defect held. A relaxation stops, often at its first step in the second functional, once it is predicted to gain under 4 meV more in the first or 8 meV in the second, and that gain is counted. One that runs out of steps may have up to 50 meV left. The size correction (after Kumagai and Oba) uses a static permittivity taken as 22 to 53 by axis. In our DFT code's perturbation theory with r²SCAN a polar vibration is imaginary, at 52i cm⁻¹, so the crystal has no static permittivity of its own, and that vibration is taken as real and very soft.", "The defect's levels aren't settled, since at a charge of 0 and −1 the whole cell rearranged. Started from the same rearrangement, the perfect supercell falls by 1.03 eV in PBEsol, so at the search's rough settings the crystal itself isn't stable.", "The study goes on without counting those runs of the defect, so none of the numbers below is settled. That leaves no calculated state at a charge of 0 and −1, though one there may be stable. It may lie far lower, so any formation energy below may be far too high, and any charge beyond those that were calculated is a guess. As the Fermi level rises through the gap, the defect's charge goes from 0 to −1, then −2. (0/−1) isn't settled: at a charge of 0, a state that holds its hole may be missing. (−1/−2) isn't settled: at a charge of −1, a state that holds its hole may be missing. It isn't known whether the defect can turn positive.", "At a charge of −2, its 6 nearest O (at first 2.61 Å away) move about 0.4 Å outwards.", "Formation energy, not settled: 0.28 eV with the Fermi level in mid-gap (4.47 eV or less at the valence-band top and −4.05 eV at the conduction-band bottom), under the conditions of growth that favour the defect most, with a chemical potential, counted from the element at 0 K, of −2.19 eV for Pb, in equilibrium with O₂ gas at 1000 K and 1 bar, solid PbMoO₄ from the Materials Project, solid Tl₂MoO₄ from the Materials Project and solid Tl₂Mo₂O₇ (structure by analogy). Under the conditions that favour it least, it costs 2.08 eV more. Where the energy is below zero, the defect would form until it had moved the Fermi level. These energies put the crystal 25 meV per atom above its competing phases of other formulas, which is within the functional's error, so it is taken as level with them, which narrows the chemical potentials' range or fixes them.", "At a charge of +2, 0 and −1 at least one starting structure didn't settle, or rearranged the whole cell, and is left out. At a charge of 0 or above, the vacancy's holes can bond the anions around it in many ways. So further starting structures brought those anions together, or moved one towards the empty site. The most promising new structures, if any, were also relaxed in r²SCAN, and count where it finds them clearly lower. A still lower one isn't ruled out. Not every starting structure settled in the search for a distortion that traps a hole at a charge of −2, so a lower state at a charge of −1 may have been missed.", "These further numbers aren't settled. States at a charge of 0 and −1 aren't counted, since the whole cell rearranged. If they are counted, then by r²SCAN's own states, at 0, −1 and −2, the metastable (−1/−2) lies 1.06 eV above the valence-band top, (0/−2) lies 1.38 eV above the valence-band top, the metastable (0/−1) lies 1.70 eV above the valence-band top and the uncounted state at a charge of −1 misses being stable by 0.32 eV. A rearranged cell's energy may include the 1.03 eV that the perfect supercell gains too. At a charge of −1 the search for a trapped hole found one that is bound by 0.94 eV, but without the hole that structure relaxes in PBEsol to 0.35 eV below the counted one at −2. The distortion that traps the hole costs 1.03 eV, so that its light would peak at 2.37 eV."], "on_the_method": {"known_error": "This sort of defect wasn't checked systematically, but donors' levels deeper than 0.1 eV were 0.4 eV from measured ones on average, and anion vacancies' 0.6 eV; formation energies were 0.5 eV off for Schottky and Frenkel pairs, nearly all in halides, and a like calculation of neutral oxygen vacancies was 0.8 eV off."}}, "run_times": {"this_property": ["Our DFT code, r²SCAN single point, 2 runs (13 atoms): 8 s (50 k-points) and 12 s (196 k-points) on 4 vCPUs (AMD EPYC).", "Our DFT code, HSE06 single point with band energies (13 atoms, 25 k-points, bands at 4 k-points): 38 s on 16 vCPUs (AMD EPYC).", "Our DFT code, r²SCAN single point with band energies (13 atoms, 108 k-points, bands at 4 k-points): 11 s on 4 vCPUs (AMD EPYC).", "Our DFT code, r²SCAN DFPT Γ-point phonons, permittivity and Born charges with their ground state (13 atoms, 50 k-points, further k-points of its own for the field's response): 22 s on 16 vCPUs (AMD EPYC).", "pydefect, finite-size charge corrections, 11 runs: 2 to 3 s each on 4 vCPUs (AMD EPYC), summing to 25 s.", "Its runs, timed or not, include those on the perfect crystal, and any on an element, but not those behind its hull of competing phases."]}}